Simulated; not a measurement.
{"formula": "ScNbRh2Bi2", "space_group": "Pmn2_1", "property": "refractive index and optical absorption", "method": {"name": "r²SCAN by independent particles, moved to HSE06's gap, without excitons, local fields, phonons or spin–orbit coupling", "program": "dft", "known_error": "In our tests on 54 crystals with direct gaps over 1.2 eV, it missed the refractive index measured below the gap by 3% on average, while Abbe numbers were about a quarter too high, and absorption near the edge was often only half the measured."}, "notes": ["If p, d or f levels of Bi form a band edge, spin–orbit coupling mixes them, which can brighten a weak or forbidden transition, though not one that parity forbids, and can shrink the spread between polarisations.", "The onsets share the error of HSE06's gap. In our tests on 13 compounds of Ru, Rh or Os without moments, to which it gave under 2.3 eV, HSE06's gap was always wider than the measured one, by 0.35 eV on average."], "caution": "The crystal's structure or ground state is in some doubt; see the notes after the results.", "values": {"refractive_index_at_long_wavelengths": 4.26, "electronic_permittivity": 18.2, "refractive_index_at_589_nm": 5.97, "refractive_index_at_589_nm_by_polarisation": {"along a": 6.01, "along b": 5.9, "along c": 5.99}, "birefringence_at_long_wavelengths": 0.009, "birefringence_at_589_nm": 0.113, "abbe_number": null, "onset_of_direct_absorption_at_1_per_μm_eV": 1.52, "onset_above_band_gap_eV": 0.59, "onset_of_direct_absorption_at_10_per_μm_eV": 1.81, "direct_absorption_at_589_nm_per_μm": 34, "efficiency_of_an_ideal_solar_cell_0.5_μm_thick_by_direct_absorption_percent": 17.4}, "structure": {"cell": {"a": 4.485, "b": 8.958, "c": 6.336}, "sites": [["Sc", "2a", 0, 0.1241, 0], ["Nb", "2a", 0, 0.6238, 0.0224], ["Rh", "2a", 0, 0.3874, 0.28], ["Rh", "2a", 0, 0.8593, 0.2446], ["Bi", "2a", 0, 0.12, 0.4971], ["Bi", "2a", 0, 0.6309, 0.5289]], "relaxed_in": "r²SCAN", "starting_structure": "a calculated one from the Open Quantum Materials Database"}, "ground_state": {"method": "r²SCAN", "program": "dft", "energy_above_hull_meV_per_atom": 0, "magnetic_order": "none"}, "notes_on_the_results": {"notes": ["Every transition is moved up by 0.24 eV, which makes the least direct gap 1.16 eV, as in HSE06. The band gap in HSE06 is 0.94 eV, and without phonons nothing is absorbed between the two.", "The transition across r²SCAN's least direct gap, at Γ, is forbidden or nearly so: its Kane energy 2|p|²/m is under 0.01 eV. The first transition at that point whose mean Kane energy is 1 eV or more lies 0.82 eV higher.", "Direct absorption that is under 1 per μm, but can still matter in a thick piece, begins at the least direct gap of 1.16 eV.", "Some polarisation reaches 1 per μm at 1.43 eV, and at 1.70 eV all of them do, a spread of 0.26 eV. By axis, it is first reached at 1.43 eV along a, 1.70 eV along b and 1.53 eV along c.", "Up to 8 eV, the mean ε₂, smoothed, has peaks of 30 at 2.7 eV and 5.9 at 7.4 eV.", "Light of 589 nm lies above the direct gap, so the index there is the real part of a complex one, which we haven't tested and which can change fast with the wavelength. The mean index doesn't rise from 656 nm to 486, where it is 5.84 and 5.22, so it has no Abbe number.", "Sunlight (AM1.5G) offers 51.5 mA/cm² above the band gap of 0.94 eV, of which a film 500 nm thick on a mirror, with no reflection at its front, absorbs 29.7 by direct transitions. With only the radiative loss of a perfect absorber with that gap, a film's efficiency would be 17.4%.", "Spin–orbit coupling, which is left out, narrows the band gap by 0.08 eV, but hardly changes the least direct one.", "The remaining notes are on the crystal's structure and ground state.", "Spin–orbit coupling narrows the gap in r²SCAN little, if at all. In our tests on such compounds of Pb, Bi or Po, that gap was typically 20 to 30% narrower than HSE06's, which may itself be too wide."]}, "run_times": {"this_property": ["HSE06 single point with band energies (12 atoms, 72 k-points, bands at 5 k-points): 58 s on 16 vCPUs (AMD EPYC).", "r²SCAN single point with independent-particle optics, 2 runs (12 atoms, 120 k-points): 72 s (1 k-point for the optics, 58 empty bands) and 28 min (89 empty bands) on 4 vCPUs (AMD EPYC).", "Together these used 2.2 vCPU-hours."]}}